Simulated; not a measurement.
{"material": "amorphous SiO₂/largely crystalline HfO₂ with an oxide layer of 75% Mo and 25% In", "family": "dipole layers between amorphous silica and largely crystalline hafnia", "design": {"dopant": "Mo", "codopant": "In", "share": 25}, "added_cations_1e14_per_cm2": {"In": 1.81, "Mo": 5.44}, "method": "Learned potentials made this structure. NEP89 quenched the two films, and PET-MAD relaxed them, and then, with every mass set to 25 u, melted the middle of the stack at 5000 K, held it at 3200 K for 4.5 ps, cooled it to 1400 K in 9 ps and then to 100 K, and relaxed it. r²SCAN at 500 eV (PAW, Γ point, dipole correction) then relaxed it for up to 12 steps, towards 0.12 eV/Å. Atoms tagged 0 stayed where the potentials put them, and those tagged 2 moved as one body. The undoped stacks' and crystalline oxides' values were calculated beforehand in the DFT code, with the same PAW files. A threshold shift is the vacuum step of a blank, which is the same stack with a layer of HfO₂, less this stack's.", "check_against_measurements": "This method missed its check: for six elements, differences between mean shifts were 0.32 V off, where 0.25 was allowed and predicting no change gives 0.44. That supports a large change's direction, and not its size. The other quantities are unchecked. No measured shift was compared for In. No measured shift was compared for Mo.", "limits": "There is no silicon channel, gate metal or fixed charge, and the layer was put at the interface by hand. The potentials have no explicit long-range electrostatics. PET-MAD's energies favour large dipoles more than r²SCAN's do, so it probably exaggerates differences between layers. The slab's free faces can set its gap. The melt's height is fixed by an assumed volume for each oxide, which the added thickness mostly repeats.", "note": "This is one small glass. Its step scatters from glass to glass by 0.6 to 1.2 V, depending on the layer, so only the mean of many is a prediction. A state's shares are as the DFT code divides it among the atoms, and another division would give other shares.", "zero_of_the_shifts": "The blank only adds HfO₂ to HfO₂, which should shift nothing, yet its vacuum step lies 0.26 ± 0.05 V from that of the stack with no layer, for an unknown cause. So the zero of these shifts is unsure by about that much, and those from the blank were mostly more negative than the measured ones.", "threshold_shift_of_all_cells_V": {"mean": -0.289, "standard_error": 0.073, "cells": 125, "mean_from_the_stack_with_no_layer": -0.028}, "r2SCAN": {"vacuum_step_hafnia_less_silica_eV": -1.873, "slab_gap_eV": 2.66, "highest_filled_state_shares": {"O": 0.95, "Si": 0.03, "Hf": 0.0, "Mo": 0.01, "In": 0.01}, "lowest_empty_state_shares": {"O": 0.38, "Si": 0.01, "Hf": 0.01, "Mo": 0.55, "In": 0.04}, "threshold_shift_V": 0.459, "largest_force_left_eV_per_angstrom": 0.506, "dopants": {"In": {"effective_coordination_number": 4.51, "oxygen_bond_angstrom": 2.104, "share_of_its_oxygens_on_Si": 0.33, "share_of_its_oxygens_on_Hf": 0.56}, "Mo": {"effective_coordination_number": 3.79, "oxygen_bond_angstrom": 1.772, "share_of_its_oxygens_on_Si": 0.38, "share_of_its_oxygens_on_Hf": 0.27}}, "Si_O_Si_bridges": 41, "oxygens_on_one_Si": 14, "O_O_bonds": 0}, "structure_from_the_learned_potentials": {"cell_angstrom": [10.5, 10.5, 30.0], "elements": "O O O O O Si Si O Si Si Si O Si Si O O O Si O Si Si O O Si Si Si O O O O O Si O O O O O O O O Si O O O Si O O O O O O O O Si O O O Si Si O Si Si Si O Si O Si O O O O O Hf O O O Hf O Hf O O O O O O O Hf O O O Hf Hf O O O O Hf O O O O O O Hf Hf O Hf O Hf O O Hf O O Hf Hf O O Hf O Hf O Hf O Hf O Hf O O Hf O Hf O O Hf O O O O O O O Hf Hf Mo O Mo O O In Mo O O O O O O O O Mo O O Mo In Mo O O O O O O O O", "tags": "10101100000011110010110100110001001100111010000101011100101101001011011021122222121211221221222121211111111222211122211221121112221212122121121111111111111111111111111111111", "positions_angstrom": [[0.222, 6.624, 11.015], [6.463, 9.793, 5.073], [9.563, 0.298, 15.136], [7.145, 3.904, 5.454], [6.611, 3.912, 11.265], [9.295, 0.825, 8.821], [5.062, 9.721, 5.911], [4.737, 3.018, 5.997], [2.286, 0.317, 5.991], [1.471, 7.931, 7.26], [6.609, 5.971, 8.346], [3.157, 4.156, 7.727], [1.411, 2.006, 16.18], [9.69, 5.423, 11.307], [1.237, 7.976, 8.867], [4.883, 2.015, 11.021], [5.326, 6.929, 7.972], [5.747, 4.28, 6.189], [0.774, 6.084, 14.449], [3.699, 2.698, 7.187], [1.536, 7.098, 10.184], [6.544, 9.178, 9.73], [3.79, 0.089, 5.355], [9.825, 2.905, 12.997], [8.681, 3.822, 6.022], [6.807, 9.943, 8.34], [9.985, 10.266, 9.797], [4.534, 9.68, 11.299], [4.597, 8.189, 5.802], [6.177, 4.528, 7.74], [0.676, 4.201, 8.366], [3.738, 1.927, 9.875], [8.748, 3.639, 7.642], [8.982, 10.395, 5.134], [8.317, 5.89, 12.023], [6.678, 6.093, 9.944], [1.889, 9.407, 6.702], [8.011, 6.479, 7.626], [9.798, 2.253, 9.554], [7.666, 0.794, 8.735], [2.185, 4.356, 8.993], [4.516, 2.015, 8.406], [7.7, 0.643, 17.035], [9.978, 0.842, 7.35], [9.97, 1.032, 5.734], [5.452, 10.163, 7.45], [8.366, 7.775, 5.311], [2.637, 3.182, 10.028], [2.732, 6.909, 7.008], [2.435, 8.013, 11.144], [0.962, 0.732, 5.127], [5.99, 9.118, 17.378], [2.733, 0.667, 9.999], [3.326, 8.952, 12.079], [9.45, 2.54, 5.375], [2.49, 1.681, 6.864], [5.75, 6.018, 12.508], [7.912, 9.303, 5.652], [5.605, 7.463, 13.196], [6.568, 8.444, 12.33], [9.066, 6.73, 6.366], [6.85, 5.498, 11.43], [4.341, 6.862, 6.662], [4.889, 5.607, 5.757], [6.149, 9.577, 11.255], [9.337, 5.275, 5.684], [9.73, 3.741, 8.877], [5.962, 7.504, 14.796], [0.046, 7.358, 6.696], [2.349, 5.764, 9.742], [9.166, 4.834, 9.886], [7.828, 9.237, 7.286], [9.617, 9.359, 23.387], [1.606, 5.862, 20.484], [10.35, 4.152, 12.066], [0.229, 0.61, 23.107], [6.948, 7.609, 24.478], [5.797, 2.359, 24.917], [4.357, 2.358, 23.397], [2.989, 9.351, 24.86], [1.38, 9.355, 15.36], [0.544, 5.86, 24.923], [10.218, 9.342, 13.126], [5.797, 5.863, 24.917], [9.232, 0.671, 19.274], [3.623, 10.203, 18.944], [6.949, 4.11, 24.483], [2.987, 5.854, 24.871], [4.128, 9.373, 21.247], [0.23, 4.108, 23.11], [9.614, 2.36, 23.39], [2.734, 7.646, 20.724], [2.952, 0.608, 22.912], [5.477, 4.108, 23.101], [2.988, 2.35, 24.876], [3.507, 8.479, 16.489], [9.615, 5.86, 23.386], [4.023, 2.276, 21.012], [0.545, 2.357, 24.927], [9.382, 2.352, 21.225], [1.722, 3.71, 18.863], [2.381, 1.002, 16.934], [4.506, 2.857, 17.406], [5.441, 9.218, 19.488], [0.018, 5.873, 19.219], [9.463, 7.602, 19.324], [2.208, 9.622, 17.549], [5.478, 7.606, 23.092], [4.36, 5.856, 23.397], [2.954, 7.596, 22.911], [8.236, 2.363, 24.855], [8.015, 7.568, 20.816], [5.126, 10.254, 14.994], [4.044, 5.839, 21.328], [1.697, 7.605, 24.496], [1.695, 4.104, 24.503], [8.205, 4.109, 22.898], [10.384, 9.604, 17.518], [5.472, 5.9, 19.799], [8.204, 0.614, 22.898], [6.946, 0.61, 24.48], [9.387, 5.848, 21.173], [2.751, 0.496, 20.746], [8.236, 9.36, 24.848], [2.703, 4.052, 20.808], [1.267, 0.53, 19.27], [7.806, 0.659, 20.803], [2.952, 4.097, 22.919], [0.546, 9.357, 24.924], [4.362, 9.356, 23.389], [1.55, 8.135, 18.921], [1.697, 0.606, 24.498], [1.535, 9.324, 21.142], [0.233, 7.61, 23.102], [8.042, 4.135, 20.786], [5.797, 9.359, 24.91], [8.237, 5.863, 24.85], [9.299, 9.37, 21.277], [8.207, 7.607, 22.895], [6.669, 7.466, 19.282], [6.846, 5.851, 21.25], [5.475, 0.61, 23.095], [0.122, 2.299, 19.576], [0.024, 9.382, 19.697], [3.197, 4.016, 17.534], [6.242, 0.616, 19.386], [9.358, 0.489, 16.849], [0.193, 5.582, 17.228], [5.68, 2.381, 13.576], [0.906, 0.84, 10.778], [10.237, 5.193, 15.439], [9.978, 3.476, 14.534], [0.147, 1.553, 12.536], [6.896, 2.453, 21.051], [1.941, 3.543, 16.187], [8.721, 5.913, 15.278], [4.173, 7.498, 19.358], [6.852, 9.314, 20.986], [10.477, 2.038, 17.13], [6.455, 2.253, 12.112], [4.06, 8.009, 13.193], [6.868, 0.459, 11.695], [0.862, 10.259, 13.964], [5.496, 2.53, 19.406], [5.155, 8.82, 15.874], [8.244, 2.549, 12.709], [3.696, 5.529, 16.979], [4.055, 4.372, 19.33], [2.316, 10.072, 12.731], [6.658, 4.306, 19.211], [1.277, 1.518, 14.682], [1.519, 2.364, 21.029], [9.547, 4.08, 19.308]]}, "structure_after_r2SCAN": {"cell_angstrom": [10.5, 10.5, 30.0], "elements": "O O O O O Si Si O Si Si Si O Si Si O O O Si O Si Si O O Si Si Si O O O O O Si O O O O O O O O Si O O O Si O O O O O O O O Si O O O Si Si O Si Si Si O Si O Si O O O O O Hf O O O Hf O Hf O O O O O O O Hf O O O Hf Hf O O O O Hf O O O O O O Hf Hf O Hf O Hf O O Hf O O Hf Hf O O Hf O Hf O Hf O Hf O Hf O O Hf O Hf O O Hf O O O O O O O Hf Hf Mo O Mo O O In Mo O O O O O O O O Mo O O Mo In Mo O O O O O O O O", "tags": "10101100000011110010110100110001001100111010000101011100101101001011011021122222121211221221222121211111111222211122211221121112221212122121121111111111111111111111111111111", "positions_angstrom": [[0.233, 6.596, 11.044], [6.463, 9.793, 5.073], [9.626, -1.053, 15.492], [7.145, 3.904, 5.454], [6.644, 3.879, 11.236], [9.322, 0.81, 8.837], [5.062, 9.721, 5.911], [4.737, 3.018, 5.997], [2.286, 0.317, 5.991], [1.471, 7.931, 7.26], [6.609, 5.971, 8.346], [3.157, 4.156, 7.727], [1.297, 0.791, 16.465], [9.684, 5.41, 11.371], [1.236, 7.944, 8.872], [4.892, 1.989, 11.012], [5.326, 6.929, 7.972], [5.747, 4.28, 6.189], [0.924, 5.532, 15.073], [3.699, 2.698, 7.187], [1.538, 7.045, 10.176], [6.539, 9.159, 9.725], [3.79, 0.089, 5.355], [9.843, 2.829, 13.015], [8.681, 3.822, 6.022], [6.807, 9.943, 8.34], [10.026, 10.248, 9.797], [4.546, 9.649, 11.316], [4.597, 8.189, 5.802], [6.177, 4.528, 7.74], [0.676, 4.201, 8.366], [3.741, 1.899, 9.869], [8.748, 3.639, 7.642], [8.982, 10.395, 5.134], [8.28, 5.896, 12.028], [6.705, 6.091, 9.931], [1.889, 9.407, 6.702], [8.011, 6.479, 7.626], [9.8, 2.238, 9.554], [7.685, 0.774, 8.754], [2.181, 4.318, 8.99], [4.516, 2.015, 8.406], [7.85, -0.991, 17.453], [9.978, 0.842, 7.35], [9.97, 1.032, 5.734], [5.452, 10.163, 7.45], [8.366, 7.775, 5.311], [2.638, 3.147, 10.021], [2.732, 6.909, 7.008], [2.533, 7.881, 11.107], [0.962, 0.732, 5.127], [5.941, 7.77, 17.718], [2.76, 0.628, 9.975], [3.338, 8.878, 12.045], [9.45, 2.54, 5.375], [2.49, 1.681, 6.864], [5.674, 5.982, 12.398], [7.912, 9.303, 5.652], [5.585, 7.394, 13.163], [6.564, 8.401, 12.349], [9.066, 6.73, 6.366], [6.843, 5.466, 11.4], [4.341, 6.862, 6.662], [4.889, 5.607, 5.757], [6.16, 9.532, 11.259], [9.337, 5.275, 5.684], [9.735, 3.718, 8.883], [5.999, 7.183, 14.731], [0.046, 7.358, 6.696], [2.341, 5.714, 9.744], [9.205, 4.764, 9.96], [7.828, 9.237, 7.286], [9.755, 8.023, 23.752], [1.745, 4.554, 20.88], [10.305, 4.228, 12.283], [0.368, -0.727, 23.473], [7.087, 6.273, 24.843], [5.935, 1.023, 25.282], [4.496, 1.021, 23.763], [3.127, 8.015, 25.225], [1.318, 8.221, 14.655], [0.683, 4.524, 25.288], [9.972, 9.154, 12.834], [5.936, 4.526, 25.282], [9.399, -0.695, 19.638], [3.796, 8.991, 19.304], [7.088, 2.774, 24.848], [3.126, 4.518, 25.236], [4.262, 8.053, 21.591], [0.369, 2.771, 23.476], [9.753, 1.023, 23.755], [2.882, 6.338, 21.091], [3.09, -0.728, 23.277], [5.616, 2.771, 23.466], [3.127, 1.014, 25.241], [3.464, 7.513, 16.549], [9.754, 4.523, 23.751], [4.17, 0.941, 21.41], [0.684, 1.02, 25.292], [9.518, 1.002, 21.578], [1.816, 2.454, 19.238], [2.214, -0.425, 16.948], [4.515, 1.382, 17.87], [5.595, 7.897, 19.847], [0.154, 4.528, 19.609], [9.627, 6.276, 19.714], [2.376, 8.421, 18.018], [5.617, 6.269, 23.457], [4.498, 4.519, 23.762], [3.093, 6.259, 23.277], [8.374, 1.027, 25.22], [8.153, 6.239, 21.178], [5.158, 9.658, 15.818], [4.196, 4.52, 21.684], [1.836, 6.268, 24.862], [1.834, 2.768, 24.868], [8.343, 2.773, 23.263], [10.629, 8.229, 17.834], [5.607, 4.572, 20.133], [8.343, -0.723, 23.263], [7.084, -0.726, 24.846], [9.518, 4.512, 21.547], [2.884, -0.792, 21.13], [8.375, 8.024, 25.213], [2.831, 2.755, 21.186], [1.44, -0.771, 19.59], [7.961, -0.684, 21.172], [3.091, 2.761, 23.284], [0.685, 8.021, 25.289], [4.5, 8.02, 23.754], [1.742, 6.847, 19.312], [1.836, -0.731, 24.864], [1.664, 8.033, 21.508], [0.371, 6.274, 23.468], [8.157, 2.796, 21.152], [5.936, 8.023, 25.276], [8.375, 4.527, 25.215], [9.441, 8.039, 21.642], [8.346, 6.271, 23.261], [6.815, 6.15, 19.639], [6.977, 4.518, 21.588], [5.614, -0.727, 23.461], [0.236, 0.976, 19.918], [0.17, 8.05, 20.06], [3.301, 2.652, 17.916], [6.421, -0.72, 19.744], [9.498, -0.947, 17.196], [0.262, 4.388, 17.617], [5.723, 2.357, 13.563], [0.96, 0.744, 10.861], [10.253, 4.594, 15.817], [9.95, 3.128, 14.641], [0.277, 1.62, 12.54], [7.031, 1.107, 21.427], [2.05, 2.217, 16.602], [8.834, 5.518, 15.848], [4.308, 6.19, 19.713], [6.991, 7.978, 21.361], [10.457, 0.741, 17.506], [6.478, 2.219, 12.09], [4.071, 7.998, 13.218], [6.863, 0.411, 11.719], [0.76, 9.59, 13.854], [5.618, 1.176, 19.783], [5.16, 8.023, 16.17], [8.276, 2.483, 12.666], [3.895, 4.139, 17.384], [4.182, 3.023, 19.718], [2.208, 9.94, 12.598], [6.778, 2.955, 19.575], [0.889, 0.655, 14.936], [1.656, 1.047, 21.365], [9.663, 2.748, 19.682]]}, "run_times": ["melt and quench of 2 cells with the learned potential PET-MAD, 64 runs (173 atoms): 3,303 to 6,552 s each on 4 vCPUs (AMD EPYC).", "r²SCAN relaxation, 128 runs (173 atoms): 122 to 1,024 s each on 16 vCPUs (AMD EPYC, Intel Xeon).", "HSE06 single point, 3 runs (173 atoms): 577 to 1,211 s each on 16 vCPUs (AMD EPYC, Intel Xeon)."]}